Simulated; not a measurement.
{"formula": "MnNi", "space_group": "P4/mmm", "property": "relaxed structure and ground state", "method": {"name": "LDA", "program": "dft", "in_general": "The crystal is relaxed with density functional theory in a plane-wave PAW code, using LDA, the local density approximation, with spin. DFT starts from a learned potential's guess (PET-MAD or PET-OMat) where that lies near the starting structure, and from the starting structure too where the guess goes far. A few collinear magnetic orders are tried wherever a moment survives, and the relaxation keeps the starting symmetry unless such an order lowers it. All this is at 0 K, for perfectly ordered crystals, without zero-point energy, spin–orbit coupling, a Hubbard U or long-range dispersion forces.", "caveats": ["Its PAW files were made for PBE, and in tests two programs' LDA formation energies typically differed by 0.01 eV per atom, and by 0.02 in oxides."]}, "values": {"volume_Å3_per_atom": 10.5, "density_g_per_cm3": 8.98, "formation_energy_eV_per_atom": -0.027, "band_gap_eV": 0.0, "magnetic_order": "antiferromagnetic", "net_spin_moment_μB_per_formula_unit": 0.0, "largest_atomic_spin_moment_μB": 2.45}, "structure": {"cell": {"a": 2.438, "c": 3.534}, "sites": [["Mn", "1a", 0, 0, 0], ["Ni", "1d", 0.5, 0.5, 0.5]], "relaxed_in": "LDA", "starting_structure": "a calculated one from the Open Quantum Materials Database", "before_relaxation": {"space_group": "P4/mmm", "cell": {"a": 2.703, "c": 3.289}, "sites": [["Mn", "1a", 0, 0, 0], ["Ni", "1d", 0.5, 0.5, 0.5]]}}, "notes_on_the_results": {"notes": ["Relaxed MnNi: space group P4/mmm, 2 atoms in the primitive cell, 10.50 Å³ per atom, 8.98 g/cm³", "Neighbours: Mn has 4 Mn at 2.44 Å and 8 Ni at 2.47 Å [cuboctahedron]. Ni has 4 Ni at 2.44 Å and 8 Mn at 2.47 Å [cuboctahedron].", "DFT ends in this structure both from the starting structure and from a learned potential's guess.", "Formation energy: −0.027 eV per atom, from α-Mn (space group I-43m) and ferromagnetic fcc Ni (space group Fm-3m).", "Magnetism: antiferromagnetic, with no net moment. Spins are opposed in all of the Mn–Mn pairs at 2.44 Å and in none at 3.45 Å. The spins form alternating (110) layers, 1.7 Å apart. The moments within atomic spheres, whose radii are about 0.4 of each atom's shortest bond and so grow with it, are Mn ±2.45 μB.", "This is the lowest state found from 17 collinear starts. On one structure close to the final one, rougher runs with fewer k-points give the states these energies in meV per Mn, by the share of Mn–Mn pairs that are opposed: this order (all at 2.44 Å and none at 3.53 Å), −245; all at 2.44 Å and all at 3.53 Å, −161; half at 2.44 Å and none at 3.53 Å (1.8 μB on Mn), −21; parallel (1.2 μB on Mn), 0. With each relaxed and with the full k-points, this state lies 204 meV per Mn below parallel spins.", "Band gap (LDA): none, so it is a metal. Its electrons could fill whole bands, but these overlap the next by at least 1.52 eV. The density of states at the Fermi level, averaged over about 0.1 eV, is 0.27 per eV per atom."]}, "run_times": {"this_calculation": ["The learned potential PET-OMat, first guess at the structure, which DFT may not use (2 atoms): 12 s on 4 vCPUs (AMD EPYC).", "LDA single point, 23 runs (spin-polarised): from 3 s (2 atoms, 360 k-points) to 11 s (8 atoms, 720 k-points, light settings) on 4 vCPUs (AMD EPYC), summing to 2.2 min.", "LDA single point (8 atoms, 800 k-points, spin-polarised, light settings): 27 s on 16 vCPUs (Intel Xeon).", "LDA relaxation, 16 runs (spin-polarised): from 8 s (2 atoms, 1,372 k-points, 7 steps) to 24 s (2 atoms, 10,192 k-points, 6 steps) on 4 vCPUs (AMD EPYC), summing to 3.6 min.", "LDA relaxation (4 atoms, 5,096 k-points, spin-polarised, 4 steps): 12 s on 16 vCPUs (Intel Xeon).", "LDA single point, 2 runs (spin-polarised, light settings): 4 s (2 atoms, 2,304 k-points) and 7 s (4 atoms, 1,296 k-points) on 4 vCPUs (AMD EPYC).", "LDA single point with band energies (4 atoms, 5,096 k-points, bands at 420 k-points, spin-polarised): 16 s on 4 vCPUs (AMD EPYC).", "Together these used 36 vCPU-minutes."]}}